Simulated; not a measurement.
{"formula": "Tl3CePu2S6", "space_group": "C2/m", "property": "magnetic ordering temperature, exchange couplings and magnons", "method": {"name": "r²SCAN linear response, with a classical Monte Carlo", "program": "The DFT code and UppASD 6.0.2", "known_error": "Our tests had too few crystals with such spins to give its error."}, "notes": ["These values belong to the calculated collinear order, which may well not be the real one, and another order would have others.", "Because of the f moments of Ce and Pu, none of the figures below is given as a value.", "The spins are turned slightly, with all the electrons free to relax, and the energy is mapped on E = −Σ J e·e over pairs of unit vectors, so a positive J favours parallel spins.", "The response is on a k-mesh of 100 points, with 132 empty bands and a smearing of 0.05 eV.", "The Curie–Weiss temperature is much rougher than an ordering temperature, and can have the wrong sign where couplings compete.", "The remaining notes are on the crystal's structure and ground state.", "r²SCAN leaves the 4f electron of trivalent Ce at the Fermi level, which can make an insulator a metal. A partly filled 4f shell has several states in r²SCAN, and a calculation can end in one that is up to 0.1 eV per atom above the lowest.", "A partly filled 5f shell has several states in r²SCAN, and a calculation can end in one that is up to 0.1 eV per atom above the lowest, with another gap and another ranking of the magnetic orders.", "r²SCAN puts the filled 5f levels of plutonium too high and the empty ones too low, so the real gap may be much wider than r²SCAN's.", "r²SCAN+rVV10 can choose the wrong magnetic order, or give one to a crystal that really has none."], "caution": "Some of these results are doubtful; see the notes after them.", "values": {"curie_temperature_K": null}, "structure": {"cell": {"a": 7.14, "b": 12.47, "c": 7.749, "beta": 108.1}, "sites": [["Tl", "2a", 0, 0, 0], ["Tl", "4g", 0, 0.3337, 0], ["Ce", "2d", 0, 0.5, 0.5], ["Pu", "4h", 0, 0.1667, 0.5], ["S", "4i", 0.2283, 0, 0.7022], ["S", "8j", 0.2372, 0.331, 0.7038]], "relaxed_in": "r²SCAN+rVV10", "starting_structure": "a calculated one from the Alexandria database"}, "ground_state": {"method": "r²SCAN+rVV10", "program": "dft", "energy_above_hull_meV_per_atom": 0, "magnetic_order": "ferromagnetic", "kind_of_order_is_decided_in_this_method": false}, "notes_on_the_results": {"notes": ["In this calculation it is an insulator, with a gap of 0.21 eV. That is judged on a k-mesh, between whose points so narrow a gap may close. Its spins are Ce 1.02 and Pu 4.99 μB, with what they induce around them. Spin–orbit coupling is left out, and the functional describes the f moments of Ce and Pu badly, so what follows may be far from the truth.", "The chief couplings in meV, each with the first atom's number of such neighbours: Pu–Pu +2.89 (2 at 4.13 Å), −0.78 (1 at 4.16 Å), −0.12 (4 at 7.18 Å), −0.09 (4 at 7.74 Å); Ce–Pu +1.16 (4 at 4.13 Å), +1.58 (2 at 4.16 Å). They are chosen by strength, number and nearness, and the strongest left out is Pu–Pu −0.22 (2 at 12.07 Å), −0.04 (2 at 12.07 Å).", "All of one atom's couplings add up to: Ce +8.77, Pu +8.40 meV. The model fades them out between 7 and 14 Å, and each sum is of the faded ones, though the chief couplings are given whole.", "Cooled in UppASD, the model ends in another collinear order, 0.29 meV per spin below this order. That gain is 6.4% of the cooled state's energy. In that state the Pu–Pu pairs at 7.74 Å that are parallel in this order have a mean cosine of −1.00, and the Pu–Pu pairs at 9.72 Å that are parallel in this order have a mean cosine of −1.00.", "In a classical Monte Carlo (UppASD) the cooled state orders at 20 K, against 35 K in mean field. That state isn't the collinear order that was calculated. In one direction its order has next to no stiffness, since its layers or chains are hardly coupled or since couplings cancel, and a lone layer or chain of such spins never quite orders. So the Monte Carlo's figure is only an estimate: the temperature at which the order spreads across the finite sample that was simulated, or across one of its layers. Whether and where the real crystal orders would depend on its anisotropy and on quantum fluctuations, which are left out. The Curie–Weiss temperature is +23 K for these classical spins.", "In our tests this response put near neighbours' couplings up to about 4 meV too far in favour of the order that it started from. With couplings as weak as these, that can decide whether the order is stable, and raise its temperature and its magnons' energies and speeds.", "With the same couplings, quantum spins that all had one S would have mean-field and Curie–Weiss temperatures (S + 1)/S times as large as these classical ones. But the model's moments differ in size, and if the real spins do too, no such factor holds.", "The remaining notes are on the crystal's structure and ground state.", "The ground state's moments on plutonium are the spins alone, without the orbital moments that spin–orbit coupling brings. The real moments on plutonium, and their order, may be quite different, or they may vanish.", "The magnetic order is undecided, since the states that were compared may fill their orbitals differently."]}, "run_times": {"this_property": ["r²SCAN single point (12 atoms, 48 k-points, spin-polarised, light settings): 80 s on 4 vCPUs (Intel Xeon).", "r²SCAN single point with exchange couplings (12 atoms, 100 k-points, spin-polarised): 12 min on 16 vCPUs (Intel Xeon).", "UppASD, classical Heisenberg Monte Carlo temperature scan with the model's ground state (3 spins and 138 couplings per cell, supercells of some thousands of spins): 27 s on 16 vCPUs (AMD EPYC).", "Together these used 3.4 vCPU-hours."]}}